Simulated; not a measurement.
{"formula": "As2P", "space_group": "P1", "property": "effective masses", "method": {"name": "r²SCAN without spin–orbit coupling or phonons, as the bare bands' conductivity masses, averaged over each edge's carriers at 300 K", "program": "The DFT code and BoltzTraP2 26.3.1", "known_error": "In our tests against HSE06 with spin–orbit coupling, r²SCAN's mean masses were 8% off for the electrons of 12 semiconductors and 13% off for the holes of nine, which were mostly too light."}, "notes": ["A carrier's mass is the harmonic mean over directions.", "The distance to the next band is the least at one k-point, among the states within 0.1 eV of the edge.", "Coordinates of k are in the reciprocal axes of the conventional cell."], "values": {"electron_mass_mₑ": 0.28, "electron_masses_by_direction_mₑ": {"at 15° from [111]": 0.12, "at 7° from [1−1−1]": 0.59, "at 6° from [01−1]": 1.9}, "electron_density_of_states_mass_mₑ": 0.78, "effective_density_of_conduction_states_at_300_K_per_cm3": 1.7e+19, "conduction_bottom_at": "near k = (0.05, 0.23, 0.21)", "distance_to_the_next_conduction_band_eV": 0.23, "hole_mass_mₑ": 0.6, "hole_masses_by_direction_mₑ": {"at 17° from the normal to the ab plane": 0.33, "at 18° from b": 0.92, "at 17° from a": 1.1}, "hole_density_of_states_mass_mₑ": 0.63, "effective_density_of_valence_states_at_300_K_per_cm3": 1.3e+19, "valence_top_at": "zone-boundary point k = (−0.5, 0.5, 0.5)", "distance_to_the_next_valence_band_eV": 0.09}, "structure": {"cell": {"a": 5.046, "b": 5.837, "c": 5.847, "alpha": 110.35, "beta": 106.21, "gamma": 107.22}, "sites": [["As", "1a", 0, 0, 0], ["As", "1a", 0.1992, 0.8985, 0.6466], ["As", "1a", 0.4364, 0.4371, 0.3532], ["As", "1a", 0.7426, 0.1939, 0.473], ["P", "1a", 0.2568, 0.5302, 0.6934], ["P", "1a", 0.7166, 0.2312, 0.879]], "relaxed_in": "r²SCAN", "starting_structure": "a calculated one from the Alexandria database"}, "ground_state": {"method": "r²SCAN", "program": "dft", "energy_above_hull_meV_per_atom": 65, "magnetic_order": "none"}, "notes_on_the_results": {"notes": ["The remaining notes are on the crystal's structure and ground state.", "Another structure of this formula, one from Alexandria in space group Cm, whose strongest bonds, judged by their lengths, form layers, lies 21 meV per atom below the crystal.", "At its size, the gap in r²SCAN is typically 20 to 40% too narrow, by our tests, and can be under half the real one."]}, "run_times": {"this_property": ["r²SCAN single point with band energies, 5 runs (6 atoms, 180 k-points): from 9 s (bands at 320 k-points) to 18 s (bands at 197 k-points) on 16 vCPUs, summing to 61 s.", "r²SCAN single point with band energies (6 atoms, 180 k-points, bands at 1 k-point): 10 s on 4 vCPUs (AMD EPYC).", "BoltzTraP2, band interpolation and Boltzmann transport (6 atoms, 4 bands, 694 irreducible k-points): 11 s on 4 vCPUs (AMD EPYC).", "Together these used 18 vCPU-minutes."]}}